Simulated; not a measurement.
{"molecule": "WF2Cl3", "what": "The cross section and rate for the ionisation of trichlorodifluorotungsten by electrons, with its polarisability, in the gas", "formula": "Cl3F2W", "about": "Each species is calculated as one molecule in vacuum, in its lowest form found. Molecules are chosen to fill series, and some have never been made.", "series": ["The ions of MF2Cl3, in the gas", "The ions of WCl3X2, in the gas", "The ions of WFₙCl3, in the gas", "The ions of WF₅₋ₙClₙ, in the gas", "The ions of WF2Clₙ, in the gas"], "method": {"structure": "The lowest form found of the neutral, a doublet, from starts that the learned potential OrbMol-v2 proposed. It was relaxed in ωB97X-D3(BJ), in PySCF.", "cross_section": "The binary-encounter-Bethe (BEB) model of Kim and Rudd (Phys. Rev. A 50, 3954), a formula with no fitted constant, on the binding and kinetic energies of Hartree–Fock orbitals from PySCF 2.15.1. Those are in def2-TZVP. The level with the largest share (87%) of the orbital that ωB97X-D3(BJ)'s ion lacks is moved to ωB97M-V's vertical ionisation energy, as is any that lies above that, and the others keep Hartree–Fock's energies, which are often too deep. The rates depend strongly on those levels, so they're rougher than the peak. It's the total over all the ions that a collision gives, but leaves out excitation followed by autoionisation. Orbitals of like energies are listed together. Atoms beyond Ne have that basis uncontracted, and SBKJC core potentials, after Huo and Kim (Chem. Phys. Lett. 319, 576). Ionisation from those cores is left out.", "on_G₀W₀'s_levels": "The same sum, on ωB97X-D3(BJ)'s orbitals in that basis, with their binding energies from PySCF's G₀W₀ (density-fitted, by analytic continuation), and with no level moved. Each estimates a band of the photoelectron spectrum, without spin–orbit coupling, though beyond about 20 eV a real band often breaks up into satellites. Levels that DFT puts deeper than 40 eV only keep DFT's energies, and are marked so. A level's make-up is Löwdin's, in the free atoms' orbitals. Each spin has levels of its own, which only roughly stand for the ion's multiplets.", "dipole_and_polarisability": "ωB97M-V without its VV10 term, in PySCF, with all electrons in x2c-TZVPPall and diffuse functions. The polarisability is the electronic part alone, from the dipole in small static fields."}, "checks_against_measurements": ["On 1 measured peak cross section of a transition metal's compound, BEB on Hartree–Fock's levels is off by 0.30 Å² (2.0%), but that is too few to judge. BEB on G₀W₀'s levels is off by 9.7%.", "The rates, and the cross sections away from the peak, aren't checked.", "On 23 measured first photoelectron bands of transition metals' compounds (mostly closed shells), G₀W₀ is off by a mean of 0.25 eV (2.6%) and at most 0.7 eV, which passes the limit of 5% that was set beforehand. Their deeper levels aren't checked.", "On 16 measured polarisabilities (of hydrides, halides, three metallocenes and OsO4), ωB97M-V is off by a mean of 0.31 Å³ (3.6%), which passes the limit of 6% that was set beforehand, as do its trends. It had no case like this one, so this counts as unchecked."], "vertical_ionisation_energy_eV": {"ωB97M-V": 9.38, "PBE0-D3(BJ)": 9.1, "r²SCAN-D4": 8.79, "B2GP-PLYP-D3(BJ)": 8.92, "CCSD(T)": 9.1}, "Hartree–Fock_orbitals_[binding_eV,kinetic_eV,electrons]": [[11.5, 40.7, 1, "moved to the ionisation energy"], [12.5, 25.4, 1], [13.0, 23.6, 3], [13.0, 26.8, 1], [13.3, 30.0, 2], [13.5, 24.1, 1], [13.7, 29.7, 2], [14.4, 24.9, 2], [15.1, 22.1, 1], [16.1, 30.1, 2], [16.5, 25.5, 2], [16.9, 38.2, 1], [19.3, 83.3, 3], [19.6, 78.9, 3], [20.4, 76.5, 4], [21.5, 79.1, 2], [29.7, 15.8, 3], [30.1, 15.4, 1], [30.9, 15.8, 2], [43.7, 108.2, 2], [44.6, 105.0, 2], [58.0, 50.5, 2], [60.2, 50.4, 4], [99.8, 37.0, 2], [717.2, 1013.4, 4]], "BEB_cross_section_Å²": {"10 eV": 0.0402, "12 eV": 0.177, "15 eV": 1.09, "20 eV": 3.88, "30 eV": 8.47, "50 eV": 12.6, "70 eV": 13.8, "100 eV": 13.8, "200 eV": 11.4, "500 eV": 6.91, "1000 eV": 4.25}, "its_peak": {"eV": 83, "Å²": 13.9}, "BEB_rate_coefficient_for_Maxwellian_electrons_m³_per_s": {"kT = 2 eV": {"value": 1.7e-16, "with_the_methods'_highest_and_lowest_ionisation_energies": [1.7e-16, 2.1e-16]}, "kT = 3 eV": {"value": 1.7e-15, "with_the_methods'_highest_and_lowest_ionisation_energies": [1.7e-15, 1.9e-15]}, "kT = 5 eV": {"value": 1.4e-14, "with_the_methods'_highest_and_lowest_ionisation_energies": [1.4e-14, 1.4e-14]}, "kT = 10 eV": {"value": 8.3e-14, "with_the_methods'_highest_and_lowest_ionisation_energies": [8.3e-14, 8.4e-14]}}, "on_G₀W₀'s_levels": {"G₀W₀_levels_[binding_eV,kinetic_eV,electrons,make-up]": [[9.2, 44.9, 1, "49% Cl 3p, 47% W 5d"], [11.6, 25.9, 1, "98% Cl 3p"], [12.0, 24.8, 4, "98% Cl 3p"], [12.2, 35.4, 2, "80% Cl 3p"], [12.4, 24.9, 1, "97% Cl 3p"], [12.6, 32.0, 2, "89% Cl 3p"], [13.4, 27.5, 2, "88% Cl 3p"], [13.9, 24.3, 1, "78% Cl 3p"], [14.6, 33.7, 2, "64% Cl 3p, 22% W 5d"], [14.8, 34.3, 1, "70% Cl 3p"], [15.0, 26.1, 2, "70% Cl 3p"], [16.5, 84.2, 3, "94% F 2p"], [16.7, 75.3, 3, "83% F 2p"], [17.3, 70.2, 2, "74% F 2p"], [17.7, 76.8, 2, "76% F 2p"], [18.5, 79.8, 2, "80% F 2p"], [24.8, 16.1, 2, "98% Cl 3s"], [25.3, 15.6, 2, "83% Cl 3s"], [26.0, 15.9, 2, "88% Cl 3s"], [37.4, 108.7, 3, "91% F 2s"], [37.9, 106.0, 1, "86% F 2s"], [52.7, 50.2, 3, "98% W 5p", "DFT's"], [53.7, 50.1, 3, "96% W 5p", "DFT's"], [89.0, 37.4, 2, "98% W 5s", "DFT's"], [675.5, 1012.9, 4, "100% F 1s", "DFT's"]], "BEB_cross_section_Å²": {"10 eV": 0.0504, "12 eV": 0.205, "15 eV": 1.83, "20 eV": 5.49, "30 eV": 10.8, "50 eV": 15.3, "70 eV": 16.4, "100 eV": 16.2, "200 eV": 13.2, "500 eV": 7.93, "1000 eV": 4.86}, "its_peak": {"eV": 78, "Å²": 16.5}, "BEB_rate_coefficient_for_Maxwellian_electrons_m³_per_s": {"kT = 2 eV": 2.7e-16, "kT = 3 eV": 2.6e-15, "kT = 5 eV": 1.9e-14, "kT = 10 eV": 1.1e-13}, "agreement": "Its first level, at 9.21 eV, is 1% below ωB97M-V's vertical ionisation energy without its spin–orbit shift. Its peak is 19% above that on Hartree–Fock's levels, and its rate at kT = 3 eV is 49% above theirs."}, "in_ωB97M-V": {"dipole_moment_D": 0.19, "mean_polarisability_Å³": 13.2}, "atoms_in_ωB97X-D3(BJ)_Å": "W 0.000 0.000 0.000; F 0.198 -1.007 -1.504; F -1.388 0.810 0.857; Cl 1.934 0.325 1.050; Cl -0.443 -1.924 1.176; Cl 0.259 1.890 -1.282", "run_times": ["ωB97X-D3(BJ) relaxations of a neutral species, with its vibrations, and its single points in four functionals and with spin–orbit coupling, and its ions at that structure, its Hartree–Fock orbitals and its dipole in small fields, in PySCF (6 atoms): 970 s on 8 vCPUs (AMD EPYC).", "ωB97X-D3(BJ) single points of a neutral and its cation, with the neutral's Hartree–Fock orbitals and G0W0 levels, in PySCF (6 atoms): 79 s on 8 vCPUs (AMD EPYC)."]}